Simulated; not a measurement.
{"property": "hyperfine couplings of a paramagnetic defect, as ESR and ENDOR would see them", "host": "Hf₀.₅Zr₀.₅O₂ in hafnia's polar orthorhombic form, with Hf and Zr in alternate (001) planes", "formula": "HfZrO4", "defect": "Al on a site of Zr next to Ti on a site of Hf", "symbol": "Al_Zr–Ti_Hf", "charge": 0, "spin_S": "1/2", "method": "Every coupling is calculated by DFT, and not measured, in the plane-wave PAW program VASP 6.6.1 (a patched build), with the tensors as in Szász, Hornos, Marsman and Gali (Phys. Rev. B 88, 075202). Each is under its method's name: the screened hybrid HSE06; DD-PBE0, an unscreened hybrid with a share of 1/ε∞ = 0.205 of exact exchange (with ε∞ from r²SCAN in our DFT code); the meta-GGA r²SCAN; or the GGA PBEsol. With less exact exchange a trapped carrier tends to spread further. The cell has 144 sites, on r²SCAN's lattice from our DFT code, with the Γ point alone, a cutoff of 400 eV and the PAW files Al_GW, Hf_sv, O, Ti_sv and Zr_sv_GW. The starting structure and the spin came from an earlier search over sites, shapes and spins, in r²SCAN and HSE06 in our DFT code. HSE06 relaxed it at that spin, aiming at forces under 0.05 eV/Å. Each method was then made self-consistent at that one structure and spin, from HSE06's orbitals. The contact term includes VASP's perturbative term for the core's polarisation at O and Ti, which VASP finds with a GGA's potential in every method. It leaves out the frozen core's polarisation at Al, Hf and Zr. No quadrupole coupling is given for Hf, as the field gradient there depends too much on the PAW file or on spin–orbit coupling. The calculation is scalar-relativistic, with no spin–orbit coupling, and so has no g shift and no orbital term. It has no vibrations either. Nuclear spins, moments and abundances are from EasySpin's table, after Stone (IAEA INDC(NDS)-0658 and 0650).", "lab_check": "For nuclei other than transition-metal guests' own, the method passed its check against 73 measured couplings of 45 centres: HSE06's median error in a coupling's size was 7%, with 65 within 30%. DD-PBE0's was 7%, r²SCAN's 10% and PBEsol's 19%. HSE06's median error in 16 measured quadrupole couplings' sizes was 8%, and 58 of 71 centres had the point group of their source's model. Signs weren't checked, and many of the measured values were read from abstracts or from others' tables. Another 8 measured centres have no finished calculation.", "known_error": "In tests in HSE06 on a few centres, the largest coupling of the atom with the most spin changed by up to 7% in a cell twice as large (5 centres, in SiC, AlN, Si₃N₄ and HfO₂), by up to 3% with a higher cutoff and finer grids (9 centres), and by under 1% when relaxed further (10). In the first two of those tests, weaker couplings changed by up to 11% and 6%. All of those were at the Γ point. For five more centres in smaller cells of InGaZnO₄, In₂O₃ and ZnO, three of them at a mean-value point, the higher cutoff and finer grids changed none by over 4%. In narrower gaps the spin reaches further, and the errors are larger: for Se⁺ in Si, in PBEsol, 512 sites on a mesh changed the nearest Si's coupling by about 20%, and a weaker one by over a factor of two. Each PAW file was tested on a few small radicals or free ions, against all-electron X2C in PySCF in the same functional, with the coupling's operator by our own code. Each isotope below has VASP's error in a for the worst test with s-like spin, and for the worst with pure p or d spin, whose a comes from polarisation alone, where there was such a test. Those errors are percentages of the all-electron HSE06 value, and a positive one lies on the side away from zero. With p or d spin, much of r²SCAN's and PBEsol's difference from HSE06 in a is this error in the core's treatment, so b and the atoms' spins compare the functionals more fairly. The field gradients weren't tested in that way. Quadrupole couplings of B, Zn, Ga, Ge and In may be somewhat off. Searching 61 defects again, with three times the random moves, found a lower state at 7 of their 183 stable charges (4%).", "definitions": "Couplings are for H = S·A·I, with the state's whole spin S, and include the sign of the isotope's magnetic moment. The isotropic part a is the contact term. The axial part b is half of the dipolar principal value of largest size, so an axial tensor has a + 2b along its axis and a − b across it. At g = 2, 28.0 MHz splits a line by 1 mT. Vzz is the electric field gradient's principal value of largest size, and η is |Vxx − Vyy|/|Vzz|. In the methods other than HSE06, b and Vzz are from the principal values whose axes lie nearest to HSE06's. An atom's spin is the net spin, in electrons, of all the space that is nearer to it than to any other atom, so a vacancy's is shared among its neighbours. The parts by angular momentum are those within its PAW sphere, which misses much of a diffuse orbital and can take in some of a neighbour's. Places are in Å from the defect's middle. They and the axes are in the Cartesian frame of the primitive cell below. A small v is a vacancy.", "notes": ["The search met a lower state, at this charge or another, in which the host had rearranged further or another defect had formed. That state wasn't taken as a start.", "The quadrupole coupling of Al may be somewhat too small, through its PAW file.", "A small a of Zr is rough, and wasn't used in finding the point group. The couplings were calculated with VASP's fine grid doubled. "], "structure_in_HSE06": {"in_words": "One Al lies 0.36 Å from a 7-fold site of Zr, with 6 O at 1.92 to 1.98 Å. One Ti lies on a 7-fold site of Hf, with 7 O at 1.89 to 2.60 Å. Those two atoms are 4.29 Å apart.", "atoms_as_element_x_y_z_spin": ["Al -1.66 0.05 1.36 -0.01", "Ti 1.66 -0.05 -1.36 0.00", "O 0.69 -1.50 -2.08 0.01", "O 0.47 1.10 -0.44 0.01", "O -1.97 -1.00 2.93 0.01", "O -2.69 1.31 2.41 0.00", "O -0.16 0.96 2.20 0.00", "O 2.03 -1.00 0.32 0.04", "O -2.28 1.25 -0.07 0.00", "O -0.64 -1.37 0.44 0.84", "O -3.08 -1.00 0.48 0.09", "O 2.54 1.28 -2.62 0.00", "O 3.31 -1.02 -2.13 0.00", "O 2.94 1.31 -0.13 0.00", "O -0.14 1.13 -2.82 0.00"]}, "spin_on_all_atoms_by_element": {"HSE06": {"Al": -0.01, "Hf": -0.01, "O": 1.03, "Ti": 0.0, "Zr": -0.01}, "DD-PBE0": {"Al": -0.01, "Hf": -0.01, "O": 1.03, "Ti": 0.0, "Zr": -0.01}, "r²SCAN": {"Al": -0.01, "Hf": -0.01, "O": 1.03, "Ti": 0.0, "Zr": -0.01}, "PBEsol": {"Al": -0.01, "Hf": -0.01, "O": 1.03, "Ti": 0.0, "Zr": -0.01}}, "isotopes": {"²⁷Al": {"I": "5/2", "γ/2π_MHz/T": 11.103, "Q_barn": 0.1466, "natural_abundance_percent": 100.0, "tests_on_radicals": {"with s-like spin": {"all_electron_a_in_HSE06_MHz": 640, "VASP's_error_percent": {"HSE06": -1, "r²SCAN": -5, "PBEsol": 0}}, "with pure p spin": {"all_electron_a_in_HSE06_MHz": -118, "VASP's_error_percent": {"HSE06": 4, "r²SCAN": 11, "PBEsol": -4}}, "VASP's_error_in_b_in_HSE06_percent": 0}}, "⁴⁷Ti": {"I": "5/2", "γ/2π_MHz/T": -2.404, "Q_barn": 0.302, "natural_abundance_percent": 7.44, "tests_on_radicals": {"with pure d spin": {"all_electron_a_in_HSE06_MHz": 54.8, "VASP's_error_percent": {"HSE06": 21, "r²SCAN": -7}}, "with s-like spin": {"all_electron_a_in_HSE06_MHz": -40.1, "VASP's_error_percent": {"HSE06": -18, "r²SCAN": 28, "PBEsol": -20}}, "VASP's_error_in_b_in_HSE06_percent": 6}}, "¹⁷O": {"I": "5/2", "γ/2π_MHz/T": -5.774, "Q_barn": -0.0256, "natural_abundance_percent": 0.038, "tests_on_radicals": {"with s-like spin": {"all_electron_a_in_HSE06_MHz": -275, "VASP's_error_percent": {"HSE06": 3, "r²SCAN": 15, "PBEsol": 6}}, "with pure p spin": {"all_electron_a_in_HSE06_MHz": -58.8, "VASP's_error_percent": {"HSE06": 5, "r²SCAN": 69, "PBEsol": 19}}, "VASP's_error_in_b_in_HSE06_percent": 2}}, "¹⁷⁷Hf": {"I": "7/2", "γ/2π_MHz/T": 1.728, "Q_barn": 3.37, "natural_abundance_percent": 18.6, "tests_on_radicals": {"with pure d spin": "none", "with s-like spin": {"all_electron_a_in_HSE06_MHz": 511, "VASP's_error_percent": {"HSE06": 10, "r²SCAN": 10, "PBEsol": 12}}, "VASP's_error_in_b_in_HSE06_percent": -7}}, "⁹¹Zr": {"I": "5/2", "γ/2π_MHz/T": -3.975, "Q_barn": -0.176, "natural_abundance_percent": 11.22, "tests_on_radicals": {"with pure d spin": {"all_electron_a_in_HSE06_MHz": 241, "VASP's_error_percent": {"HSE06": 16, "r²SCAN": 58}}, "with s-like spin": {"all_electron_a_in_HSE06_MHz": -255, "VASP's_error_percent": {"HSE06": -12, "r²SCAN": -9, "PBEsol": -10}}, "VASP's_error_in_b_in_HSE06_percent": 0}}}, "about_the_shells": "No symmetry was imposed on the runs. The approximate point group has those of the crystal's operations that keep the nearby atoms within 0.07 Å (0.2 Å in a flexible network, if its bonds match), and the main spins and their couplings within 15%, in HSE06 or on a mesh if one was run. Spins and tensors are averaged over it, since the supercell and its k-point often have less symmetry than the defect. Where they split like nuclei by more than that, the group found is too low. A shell is the nuclei of one element that lie about as far from the defect's middle and whose principal values match within about 5% of the largest, by symmetry or by chance. Its values are their mean, and its place, neighbours and axis are those of one of them. Only the defect's own atoms, those with the most spin and the most strongly coupled are given, and none that lies nearly as close to the defect's image in the next cell. The values are for one frozen structure, whose spin can be gathered on fewer atoms than ESR finds. A real centre that hops or tunnels between like distortions shows their average, and one on another of the host's sites may differ.", "approximate_point_group": "C1", "shells": [{"nucleus": "²⁷Al", "count": 1, "role": "the defect's own", "place_Å": "-1.66 0.05 1.36", "from_the_nearest_atom_with_the_most_spin_Å": 1.97, "neighbours": "6 O at 1.92 to 1.98 Å", "spin_on_each_atom": {"HSE06": -0.008, "DD-PBE0": -0.008, "r²SCAN": -0.009, "PBEsol": -0.006}, "spin_in_its_sphere_in_HSE06": {"s": -0.003, "p": -0.004, "d": -0.001}, "isotropic_a_MHz": {"HSE06": -23.1, "DD-PBE0": -22.9, "r²SCAN": -22.8, "PBEsol": -21.0}, "axial_b_MHz": {"HSE06": 0.97, "DD-PBE0": 0.94, "r²SCAN": 0.76, "PBEsol": 0.67}, "principal_values_in_HSE06_MHz": [-24.3, -23.9, -21.2], "axis_of_b_in_HSE06": "-0.50 0.77 0.38", "quadrupole_coupling_eQVzz/h_MHz": {"HSE06": 3.42, "DD-PBE0": 3.36, "r²SCAN": 3.1, "PBEsol": 3.09}, "η_in_HSE06": 0.45}, {"nucleus": "⁴⁷Ti", "count": 1, "role": "the defect's own", "place_Å": "1.66 -0.05 -1.36", "from_the_nearest_atom_with_the_most_spin_Å": 3.21, "neighbours": "7 O at 1.89 to 2.60 Å", "spin_on_each_atom": {"HSE06": -0.004, "DD-PBE0": -0.004, "r²SCAN": -0.004, "PBEsol": -0.003}, "spin_in_its_sphere_in_HSE06": {"d": -0.004}, "isotropic_a_MHz": {"HSE06": 0.26, "DD-PBE0": 0.25, "r²SCAN": 0.47, "PBEsol": 0.39}, "core's_part_of_a_in_HSE06_MHz": -0.21, "axial_b_MHz": {"HSE06": -0.15, "DD-PBE0": -0.15, "r²SCAN": -0.16, "PBEsol": -0.18}, "principal_values_in_HSE06_MHz": [0.41, 0.4, -0.03], "axis_of_b_in_HSE06": "-0.57 -0.44 0.69", "quadrupole_coupling_eQVzz/h_MHz": {"HSE06": 42.0, "DD-PBE0": 41.9, "r²SCAN": 42.2, "PBEsol": 41.1}, "η_in_HSE06": 0.77}, {"nucleus": "¹⁷O", "count": 1, "role": "the one with the most spin in HSE06", "place_Å": "-0.64 -1.37 0.44", "neighbours": "1 Al at 1.97 Å, 1 Hf at 2.31 Å and 1 Zr at 2.46 Å", "spin_on_each_atom": {"HSE06": 0.844, "DD-PBE0": 0.82, "r²SCAN": 0.767, "PBEsol": 0.632}, "spin_in_its_sphere_in_HSE06": {"s": 0.013, "p": 0.681}, "isotropic_a_MHz": {"HSE06": -51.6, "DD-PBE0": -47.1, "r²SCAN": -96.6, "PBEsol": -27.4}, "core's_part_of_a_in_HSE06_MHz": 108, "axial_b_MHz": {"HSE06": -126, "DD-PBE0": -123, "r²SCAN": -116, "PBEsol": -93.8}, "principal_values_in_HSE06_MHz": [-304, 74.6, 74.3], "axis_of_b_in_HSE06": "0.82 0.48 -0.30", "quadrupole_coupling_eQVzz/h_MHz": {"HSE06": -13.6, "DD-PBE0": -13.2, "r²SCAN": -12.2, "PBEsol": -9.16}, "η_in_HSE06": 0.28}, {"nucleus": "¹⁷O", "count": 1, "place_Å": "-3.08 -1.00 0.48", "from_the_nearest_atom_with_the_most_spin_Å": 2.47, "neighbours": "1 Al at 1.98 Å, 1 Zr at 2.03 Å and 1 Hf at 2.14 Å", "spin_on_each_atom": {"HSE06": 0.087, "DD-PBE0": 0.1, "r²SCAN": 0.121, "PBEsol": 0.159}, "spin_in_its_sphere_in_HSE06": {"s": 0.003, "p": 0.078}, "isotropic_a_MHz": {"HSE06": -17.0, "DD-PBE0": -16.7, "r²SCAN": -23.4, "PBEsol": -13.7}, "core's_part_of_a_in_HSE06_MHz": 12.7, "axial_b_MHz": {"HSE06": -15.2, "DD-PBE0": -17.0, "r²SCAN": -20.2, "PBEsol": -24.8}, "principal_values_in_HSE06_MHz": [-47.3, -1.93, -1.59], "axis_of_b_in_HSE06": "0.93 -0.35 -0.09", "quadrupole_coupling_eQVzz/h_MHz": {"HSE06": -1.32, "DD-PBE0": -1.32, "r²SCAN": -1.37, "PBEsol": -1.77}, "η_in_HSE06": 0.61}, {"nucleus": "¹⁷O", "count": 1, "place_Å": "2.03 -1.00 0.32", "from_the_nearest_atom_with_the_most_spin_Å": 2.7, "neighbours": "1 Ti at 1.96 Å and 2 Zr at 2.03 to 2.28 Å", "spin_on_each_atom": {"HSE06": 0.041, "DD-PBE0": 0.045, "r²SCAN": 0.054, "PBEsol": 0.072}, "spin_in_its_sphere_in_HSE06": {"s": 0.001, "p": 0.037}, "isotropic_a_MHz": {"HSE06": -7.55, "DD-PBE0": -7.12, "r²SCAN": -10.1, "PBEsol": -4.96}, "core's_part_of_a_in_HSE06_MHz": 6.16, "axial_b_MHz": {"HSE06": -7.4, "DD-PBE0": -7.97, "r²SCAN": -9.41, "PBEsol": -11.5}, "principal_values_in_HSE06_MHz": [-22.3, -0.21, -0.1], "axis_of_b_in_HSE06": "0.99 -0.09 -0.06", "quadrupole_coupling_eQVzz/h_MHz": {"HSE06": 2.03, "DD-PBE0": 1.99, "r²SCAN": 1.89, "PBEsol": 1.81}, "η_in_HSE06": 0.59}, {"nucleus": "¹⁷⁷Hf", "count": 1, "place_Å": "-1.07 -2.65 -1.44", "from_the_nearest_atom_with_the_most_spin_Å": 2.31, "neighbours": "7 O at 2.00 to 2.31 Å", "spin_on_each_atom": {"HSE06": -0.008, "DD-PBE0": -0.008, "r²SCAN": -0.008, "PBEsol": -0.007}, "spin_in_its_sphere_in_HSE06": {"d": -0.007}, "isotropic_a_MHz": {"HSE06": -12.7, "DD-PBE0": -12.1, "r²SCAN": -12.4, "PBEsol": -10.2}, "axial_b_MHz": {"HSE06": -0.25, "DD-PBE0": -0.2, "r²SCAN": -0.17, "PBEsol": 0.09}, "principal_values_in_HSE06_MHz": [-13.2, -12.7, -12.2]}, {"nucleus": "⁹¹Zr", "count": 1, "place_Å": "1.30 -2.67 1.20", "from_the_nearest_atom_with_the_most_spin_Å": 2.46, "neighbours": "7 O at 2.03 to 2.46 Å", "spin_on_each_atom": {"HSE06": -0.007, "DD-PBE0": -0.007, "r²SCAN": -0.008, "PBEsol": -0.007}, "spin_in_its_sphere_in_HSE06": {"s": -0.001, "d": -0.005}, "isotropic_a_MHz": {"HSE06": 5.35, "DD-PBE0": 5.33, "r²SCAN": 5.47, "PBEsol": 5.22}, "axial_b_MHz": {"HSE06": -0.2, "DD-PBE0": -0.2, "r²SCAN": -0.23, "PBEsol": -0.27}, "principal_values_in_HSE06_MHz": [5.67, 5.42, 4.96], "axis_of_b_in_HSE06": "0.44 0.35 0.83", "quadrupole_coupling_eQVzz/h_MHz": {"HSE06": -36.6, "DD-PBE0": -36.0, "r²SCAN": -34.5, "PBEsol": -31.8}, "η_in_HSE06": 0.5}, {"nucleus": "⁹¹Zr", "count": 1, "place_Å": "-4.02 -2.67 1.16", "from_the_nearest_atom_with_the_most_spin_Å": 3.69, "neighbours": "7 O at 2.03 to 2.30 Å", "spin_on_each_atom": {"HSE06": -0.001, "DD-PBE0": -0.001, "r²SCAN": -0.001, "PBEsol": -0.001}, "spin_in_its_sphere_in_HSE06": {"d": -0.001}, "isotropic_a_MHz": {"HSE06": 2.0, "DD-PBE0": 2.14, "r²SCAN": 2.64, "PBEsol": 3.43}, "axial_b_MHz": {"HSE06": 0.13, "DD-PBE0": 0.14, "r²SCAN": 0.15, "PBEsol": 0.15}, "principal_values_in_HSE06_MHz": [2.25, 1.95, 1.79], "axis_of_b_in_HSE06": "0.10 0.14 0.98", "quadrupole_coupling_eQVzz/h_MHz": {"HSE06": 20.5, "DD-PBE0": 20.3, "r²SCAN": 19.8, "PBEsol": 19.7}, "η_in_HSE06": 0.91}], "agreement_between_methods": {"about": "Each is against HSE06. The overlap is 1 − Σ|s − s′|/Σ(|s| + |s′|) over all atoms, and is 1 where their spins are the same. The counts and the mean are over the shells above that have a principal value of 5 MHz or more in HSE06, and the mean is of the changes' sizes, in the principal value whose axis lies nearest to that of HSE06's largest. DD-PBE0 has nearly HSE06's share of exact exchange in this host, so their agreement is little test.", "DD-PBE0": {"overlap_of_the_atoms'_spins": 0.98, "shells_with_the_same_sign_of_a": "6 of 6", "same_strongest_shell": true, "mean_change_in_the_largest_principal_value_percent": 4}, "r²SCAN": {"overlap_of_the_atoms'_spins": 0.93, "shells_with_the_same_sign_of_a": "6 of 6", "same_strongest_shell": true, "mean_change_in_the_largest_principal_value_percent": 14}, "PBEsol": {"overlap_of_the_atoms'_spins": 0.8, "shells_with_the_same_sign_of_a": "6 of 6", "same_strongest_shell": true, "mean_change_in_the_largest_principal_value_percent": 21}}, "host_crystal": {"space_group": "Pc", "primitive_cell_Å": ["0.0000 5.0511 0.0000", "-0.0077 0.0000 5.0781", "5.2654 0.0000 -0.0080"], "supercell_matrix": [[-2, 1, -1], [1, -2, -1], [-1, -2, 1]], "nearest_image_Å": 12.5}, "run_times": ["a rough start in PBEsol or PBEsol+U, an HSE06 relaxation, and the couplings in HSE06 and then in the three other methods, in VASP (144 atoms): 10,462 s on 16 vCPUs (AMD EPYC)."]}